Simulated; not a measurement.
{"formula": "NbO2", "space_group": "P2_1/c", "property": "relaxed structure and formation energy", "method": {"name": "r²SCAN", "program": "dft", "known_error": "On oxides and halides in our tests, it missed measured formation enthalpies by 0.07 eV per atom and volumes by 1% on average. Its competing phases and elements may have used one too. Put on one zero, their energies agreed within 0.13 meV per atom in nine of ten, but about one magnetic run in fifty ended in another state."}, "notes": ["A learned potential took the relaxation's first steps, and DFT finished it. No distortion of lower symmetry was looked for, except any that an order of spins or orbitals brings, so the crystal may be unstable against one.", "The hull is built from a list of measured and predicted phases of these elements, in the same method. Most of those were relaxed by a learned potential and then loosely by DFT, which in a few left the potential's cell as it was.", "In our tests the cohesive energies of 22 transition metals missed by 0.4 eV per atom on average, and a compound carries its elements' errors in proportion.", "A label such as O1 counts that element's sites, in the structure's order.", "The formation energy is relative to bcc Nb and O₂ molecules."], "caution": "Some of these results are doubtful; see the notes after them.", "structure": {"cell": {"a": 5.692, "b": 4.845, "c": 5.7, "beta": 116.53}, "sites": [["Nb", "4e", 0.2309, 0.0227, 0.2156], ["O", "4e", 0.1242, 0.7281, 0.404], ["O", "4e", 0.4045, 0.1997, 0.6083]], "relaxed_in": "r²SCAN", "before_relaxation": {"source": "a calculated one from the Open Quantum Materials Database", "space_group": "P2_1/c", "cell": {"a": 5.703, "b": 4.878, "c": 5.7, "beta": 116.09}, "sites": [["Nb", "4e", 0.2305, 0.0252, 0.2192], ["O", "4e", 0.1303, 0.7238, 0.4069], ["O", "4e", 0.4051, 0.1923, 0.6136]]}}, "values": {"formation_energy_eV_per_atom": -2.792, "energy_above_hull_meV_per_atom": 0, "cohesive_energy_eV_per_atom": 6.83, "band_gap_eV": 0.41, "gap_is_direct": false, "least_direct_gap_eV": 0.81, "density_g_per_cm3": 5.9, "volume_Å3_per_atom": 11.72, "magnetic_order": "none", "dimensions_of_bonding": 3, "is_polar": false, "nearest_neighbours_Å": {"Nb–O": 1.92}, "neighbours": {"Nb": "6 O at 1.92 to 2.18 Å and 1 Nb at 2.69 Å [NbO₆ octahedron, uneven bonds, angles 79 to 98°]", "O1": "3 Nb (1 at 2.01, 1 at 2.04 and 1 at 2.08 Å)", "O2": "3 Nb (1 at 1.92, 1 at 2.15 and 1 at 2.18 Å)"}, "lowest_mixture_of_other_formulas": [{"formula": "Nb12O29", "space_group": "C2/m", "share_of_atoms": 0.621, "formation_energy_eV_per_atom": -2.881, "structure_is_from": "the Materials Project"}, {"formula": "Nb2O3", "space_group": "R-3", "share_of_atoms": 0.379, "formation_energy_eV_per_atom": -2.586, "structure_is_by_analogy": true}], "energy_above_that_mixture_meV_per_atom": -22}, "measured": ["Measured on NbO2 (I41/a): band gap 0.88 eV.", "Measured on NbO2 (tetragonal, I41/a): cohesive energy 6.9272 eV per atom (0 K).", "Measured on NbO2 (I41/a): density 5.9 g/cm³ (single crystal, 293 K).", "Measured on NbO2 (tetragonal, I41/a): density 5.951 g/cm³ (298 K, X-ray density).", "Measured on NbO2 (I41/a): formation enthalpy -796.2 kJ/mol (298 K).", "Measured on NbO2 (I41/a): formation enthalpy -790 kJ/mol.", "Measured on NbO2 (I41/a): formation enthalpy -795.7 kJ/mol (298 K).", "Measured on NbO2 (I41/a): volume 11.71 Å³/atom (diffraction).", "Measured on NbO2 (I41/a): volume 11.72 Å³/atom (diffraction)."], "notes_on_the_results": {"notes": ["With a gap as narrow as this crystal's, r²SCAN can put the wrong valley lowest, as it does in Ge.", "Through its 6 O, Nb shares edges with 2 Nb, and corners with 8 Nb (Nb–O–Nb 123 to 148°).", "Another structure of this formula, one from the Materials Project in space group I4_1/a, lies 1 meV per atom below the crystal, which counts as a tie, and has nearly the same volume.", "The relaxed crystal is itself among the listed phases, one built by analogy with a form of VO₂.", "No lower state came from starting with parallel or opposed spins.", "The band gap is indirect, from the zone-boundary point k = (0.5, 0, 0) to the zone-boundary point k = (0.5, 0.5, −0.5). The least direct gap lies at Γ. Here k is in the reciprocal axes of the conventional cell.", "In r²SCAN, a gap as narrow as this crystal's is often half the real one, or less."]}, "run_times": {"relaxation_and_ground_state": ["The learned potential PET-MAD, first guess at the structure, which DFT may not use (12 atoms): 14 s on 4 vCPUs (Intel Xeon).", "r²SCAN single point, 4 runs (12 atoms): from 6 s (96 k-points, light settings) to 16 s (96 k-points, spin-polarised, light settings) on 4 vCPUs (AMD EPYC), summing to 44 s.", "r²SCAN relaxation (12 atoms, 120 k-points, 8 steps): 5 s on 16 vCPUs (AMD EPYC).", "r²SCAN single point with band energies (12 atoms, 160 k-points, bands at 266 k-points): 8 s on 16 vCPUs (AMD EPYC).", "r²SCAN single point with band energies (12 atoms, 160 k-points, bands at 26 k-points): 9 s on 4 vCPUs (AMD EPYC).", "Together these used 7.9 vCPU-minutes."]}}